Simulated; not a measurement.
{"formula": "KTlSiTe2S", "space_group": "C2/m", "property": "refractive index and optical absorption", "method": {"name": "r²SCAN+rVV10 by independent particles, moved to HSE06's gap, without excitons, local fields, phonons or spin–orbit coupling", "program": "dft", "known_error": "In our tests on 54 crystals with direct gaps over 1.2 eV, it missed the refractive index measured below the gap by 3% on average, while Abbe numbers were about a quarter too high, and absorption near the edge was often only half the measured."}, "notes": ["If p, d or f levels of Tl and Te form a band edge, spin–orbit coupling mixes them, which can brighten a weak or forbidden transition, though not one that parity forbids, and can shrink the spread between polarisations.", "The onsets share the error of HSE06's gap. In our tests on 150 semiconductors to which it gave 1 to 4 eV, HSE06 missed the measured gap by 0.3 eV on average, and was up to about 1 eV too narrow in ionic ones.", "Coordinates of k are in the reciprocal axes of the conventional cell.", "The remaining notes are on the crystal's structure and ground state.", "The gap in r²SCAN+rVV10 is typically 20 to 30% too narrow, by our tests."], "caution": "Some of these results are doubtful; see the notes after them.", "values": {"refractive_index_at_long_wavelengths": 2.58, "electronic_permittivity": 6.65, "refractive_index_at_589_nm": 2.94, "refractive_index_at_589_nm_by_polarisation": {"nearly perpendicular to the ab plane": 2.88, "along b": 2.93, "at 6° from a": 3.0}, "birefringence_at_long_wavelengths": 0.15, "birefringence_at_589_nm": 0.122, "abbe_number": null, "onset_of_direct_absorption_at_1_per_μm_eV": 2.25, "onset_above_band_gap_eV": 0.15, "onset_of_direct_absorption_at_10_per_μm_eV": 2.81, "direct_absorption_at_589_nm_per_μm": 0, "efficiency_of_an_ideal_solar_cell_0.5_μm_thick_by_direct_absorption_percent": 16.0}, "structure": {"cell": {"a": 13.699, "b": 6.93, "c": 10.13, "beta": 125.87}, "sites": [["K", "4i", 0.2405, 0, 0.8475], ["Tl", "4i", 0.389, 0, 0.6139], ["Si", "4i", 0.1029, 0, 0.1713], ["Te", "4i", 0.0869, 0, 0.4009], ["Te", "4i", 0.3111, 0, 0.2483], ["S", "4g", 0, 0.2352, 0]], "relaxed_in": "r²SCAN+rVV10", "starting_structure": "a calculated one from the Open Quantum Materials Database"}, "ground_state": {"method": "r²SCAN+rVV10", "program": "dft", "energy_above_hull_meV_per_atom": 10, "magnetic_order": "none"}, "notes_on_the_results": {"notes": ["Every transition is moved up by 0.38 eV, which makes the least direct gap 2.22 eV, as in HSE06. The band gap in HSE06 is 2.10 eV, and without phonons nothing is absorbed between the two.", "The transition across r²SCAN+rVV10's least direct gap, at a point near k = (0, 0.59, 0), is weak: its Kane energy 2|p|²/m is 0.10 eV, as a mean over polarisations. The first transition at that point whose mean Kane energy is 1 eV or more lies 0.58 eV higher.", "Some polarisation reaches 1 per μm at 2.23 eV, and at 2.46 eV all of them do, a spread of 0.23 eV. The first polarisation lies along b and the last along c, 90° apart.", "Up to 9 eV, the mean ε₂, smoothed by 0.1 eV, has peaks of 8.8 at 3.8 eV, 8.5 at 5.2 eV and 6.8 at 6.6 eV.", "The mean index rises by 0.3145 from 656 to 486 nm, for an Abbe number of 6.2, which doesn't count, since the crystal absorbs at or near those wavelengths.", "Sunlight (AM1.5G) offers 12.5 mA/cm² above the band gap of 2.10 eV, of which a film 500 nm thick on a mirror, with no reflection at its front, absorbs 9.7 by direct transitions. With only the radiative loss of a perfect absorber with that gap, a film's efficiency would be 16.0%.", "Spin–orbit coupling, which is left out, narrows the least direct gap by 0.16 eV, and may move the onsets by as much. The absorption at 589 nm could then be much stronger."]}, "run_times": {"this_property": ["HSE06 single point with band energies (12 atoms, 30 k-points, bands at 8 k-points): 34 s on 16 vCPUs (Intel Xeon).", "r²SCAN+rVV10 single point with independent-particle optics (12 atoms, 48 k-points, 132 bands, k·p interpolation between the k-points): 1.7 min on 4 vCPUs (Intel Xeon).", "r²SCAN+rVV10 single point with independent-particle optics (12 atoms, 48 k-points, 1 k-point for the optics, 24 empty bands): 60 s on 4 vCPUs (Intel Xeon).", "Together these used 20 vCPU-minutes."]}}